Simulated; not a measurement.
{"property": "how strain changes a hop's barrier", "host": "monoclinic ZrO2", "formula": "ZrO2", "defect": "N on a site of O paired with a vacancy of O", "symbol": "N_O–v_O", "method": "Plane-wave PAW DFT, in a supercell of 144 sites with one k-point away from Γ, Gaussian smearing of 0.01 eV and no symmetry, at 0 K and without vibrations, dispersion or spin–orbit coupling. The starts are the lowest form and the highest saddle of the lowest path for long-range travel that a search with elastic bands had found in r²SCAN, without strain and with an older build. That path keeps the vacancy within 4.3 Å of the guest. r²SCAN relaxed the atoms to 0.005 eV/Å without strain, and to 0.01 at each strain of the series. The saddle, to twice those forces, came from a minimum-mode search that tested its curvature and order once but not its ends, and was mostly followed by relaxations across that mode and our own Newton steps along it. HSE06 and PBEsol each moved the atoms again, without strain. Each method has its own lattice and elastic constants, and its cutoff's middle is 570 eV in r²SCAN, 510 eV in HSE06 and 510 eV in PBEsol. Each relaxed cell was searched for lower electronic states. A strained one starts from the unstrained structure and magnetic order, so another form may come lower under strain. Dipoles come from the stress less the perfect supercell's, averaged over the defect's own symmetry. Charged formation energies have Kumagai and Oba's correction, with r²SCAN's static permittivity and its slope in the strain. Their dipoles take the band edge's own slope, in place of the program's estimated offset. A barrier is a plain difference of energies.", "known_error": "This kind missed its check against measurements. The main methods missed five measured migration volumes, all small, by 93% of their mean size on average. Only one was in a host with a gap, germanium, where r²SCAN has the right sign but over twice the size. No saddle's anisotropy was checked. A migration volume can depend on the supercell's size, mostly in oxides and Ge. In r²SCAN a larger supercell changed 13 of 77 migration volumes by over 10% and 0.5 Å³, with a median of 19% among those. Ten of them were among the 32 in oxides, and two among the five in Ge.", "definitions": "Strain and stress are positive in tension. The conventional cell's a lies along x and its b in the plane of x and y, and tensors are listed as xx, yy, zz, yz, xz and xy. The elastic dipole is minus the formation energy's slope in the strain, with the atoms' chemical potentials fixed. The relaxation volume is that energy's slope in the pressure, where 1 Å³ is 6.24 meV/GPa. It's the crystal's change of volume at a fixed number of sites. An atom's listed neighbours are only its nearest, and may leave out bonds that are over about a tenth longer. So these volumes and the series leave out the new site that a vacancy's atom may take elsewhere, which its formation volume and enthalpy would include. A charged defect's values depend on where its electrons go, and have the Fermi level tied to the valence band's top unless they name the conduction band. Where a strain splits either edge, dipoles and slopes take its mean. The barrier is the saddle's energy over the lowest form's, which needn't lie beside it, and leaves out the defect's formation. The migration dipole is the saddle's less the mean over the lowest form's orientations, and a positive migration volume means that pressure raises the barrier. Under biaxial strain the crystal is a film on the named plane with a free face, and under uniaxial stress a bar along the named direction with free sides, both by linear elasticity.", "notes": ["Another path's top lay within 0.15 eV of this saddle, and could come lower under strain.", "This charge needn't be the stable one at a given Fermi level.", "Without strain, one such path runs only within one plane, or any equivalent one, and the search found none as low that spreads further."], "host_crystal": {"space_group": "P2_1/c", "a_b_c_Å": {"r²SCAN": [5.153, 5.225, 5.33], "HSE06": [5.15, 5.197, 5.323], "PBEsol": [5.128, 5.211, 5.296]}, "β_in_r²SCAN_degrees": 99.4, "volume_per_atom_Å3": {"r²SCAN": 11.8, "HSE06": 11.71, "PBEsol": 11.63}, "bulk_modulus_GPa": {"r²SCAN": 176, "HSE06": 203, "PBEsol": 170}, "elastic_constants_in_r²SCAN_GPa": {"C11": 320, "C12": 175, "C13": 88, "C15": 48, "C22": 399, "C23": 166, "C25": -6, "C33": 248, "C35": 9, "C44": 86, "C46": -10, "C55": 89, "C66": 130}, "band_gap_eV": {"r²SCAN": 4.15, "HSE06": 5.3, "PBEsol": 3.59}, "gap_under_pressure_meV_per_GPa": {"r²SCAN": 0.8, "HSE06": -3.6, "PBEsol": 6.0}}, "lowest_form": {"charge": 1, "net_spin_μB": 0, "structure_in_r²SCAN": {"point_group_within_0.1_Å": "1", "in_words": "One N has 2 Zr at 2.08 to 2.12 Å and 2 Zr at 2.27 to 2.31 Å, and lies 0.36 Å from a site of O, which in the perfect crystal has 4 neighbours at a mean 2.21 Å. A site of O, which in the perfect crystal has 3 neighbours at a mean 2.09 Å, is empty, with 3 Zr at 2.26 to 2.32 Å from its middle. The host's other largest moves are O by 0.32 Å.", "nearest_atoms_Å": ["N 1.00 -0.22 0.40", "Zr -0.19 0.94 1.65", "Zr 0.32 -1.44 -1.19", "Zr 2.35 1.26 -0.67", "Zr -2.92 1.41 -0.73", "Zr 1.94 -1.72 1.89", "O -0.66 -0.45 -2.80"]}, "Bader_charges_and_volumes_in_r²SCAN": "N -1.75 e and 16.1 Å³; the perfect host's O -1.34 e and 12.7 Å³; the perfect host's Zr +2.69 e and 10.0 Å³", "elastic_dipole_eV": {"r²SCAN": [-0.2, 0.6, 2.5, 0.4, 0.3, -2.8], "HSE06": [-0.7, 0.5, 2.2, 0.5, 0.5, -3.1], "PBEsol": [-0.6, 0.9, 1.9, 0.6, 0.5, -2.8]}, "relaxation_volume_Å3": {"r²SCAN": 1.1, "HSE06": 0.6, "PBEsol": 0.6}, "relaxation_volume_with_the_Fermi_level_at_the_conduction_band_Å3": {"r²SCAN": 1.3, "HSE06": 0.0, "PBEsol": 1.5}}, "saddle": {"charge": 1, "net_spin_μB": 0, "structure_in_r²SCAN": {"point_group_within_0.1_Å": "1", "in_words": "One N has 3 Zr at 2.01 to 2.06 Å, and lies on a site of O, which in the perfect crystal has 3 neighbours at a mean 2.09 Å. One O lies between the sites, with 1 Zr at 1.92 Å and 1 Zr at 2.65 Å. A site of O, which in the perfect crystal has 3 neighbours at a mean 2.09 Å, is empty, with 3 Zr at 2.16 to 2.32 Å from its middle. A site of O, which in the perfect crystal has 3 neighbours at a mean 2.09 Å, is empty, with 3 Zr at 2.17 to 2.22 Å from its middle.", "nearest_atoms_Å": ["N -0.48 -1.65 1.58", "O -0.02 0.55 -0.49", "Zr 1.86 0.29 -0.80", "Zr -1.59 -0.11 2.25", "Zr 1.25 -2.67 1.84", "Zr -1.27 -2.35 -0.19", "Zr -1.32 2.92 -0.39", "Zr -0.75 0.04 -2.98", "Zr 1.32 2.57 2.00"]}, "Bader_charges_and_volumes_in_r²SCAN": "N -1.60 e and 14.5 Å³; O -1.31 e and 16.1 Å³", "elastic_dipole_eV": {"r²SCAN": [-0.1, 0.0, -3.0, -1.7, 2.8, 1.5], "HSE06": [0.6, 1.1, -2.0, -1.9, 2.4, 1.8], "PBEsol": [-0.1, -0.6, -2.9, -1.6, 2.9, 1.3]}, "relaxation_volume_Å3": {"r²SCAN": -2.3, "HSE06": -0.8, "PBEsol": -2.4}, "relaxation_volume_with_the_Fermi_level_at_the_conduction_band_Å3": {"r²SCAN": -2.2, "HSE06": -1.4, "PBEsol": -1.5}}, "hop": {"largest_moves_between_its_ends": "O by (-0.6, -2.4, -0.9) Å", "barrier_eV": {"r²SCAN": 2.11, "HSE06": 2.23, "PBEsol": 2.04}, "migration_dipole_eV": {"r²SCAN": [0.1, -0.6, -5.6, -1.7, 2.5, 1.5], "HSE06": [1.4, 0.6, -4.1, -1.9, 1.9, 1.8], "PBEsol": [0.5, -1.5, -4.7, -1.6, 2.4, 1.3]}, "migration_volume_Å3": {"r²SCAN": -3.4, "HSE06": -1.3, "PBEsol": -3.0}, "slopes_of_the_barrier": {"meV_per_%_of_biaxial_strain": {"(0 0 1)": {"r²SCAN": -42, "HSE06": -51, "PBEsol": -28}}, "meV_per_%_of_strain_under_uniaxial_stress": {"[1 0 0]": {"r²SCAN": 8, "HSE06": -7, "PBEsol": 0}}}, "classical_rates_with_an_assumed_prefactor_of_1e13_per_s": {"at_400_°C": {"log10_of_hops_per_s": {"r²SCAN": -2.8, "HSE06": -3.7, "PBEsol": -2.3}, "factor_at_1_GPa_of_pressure": {"r²SCAN": 1.4, "HSE06": 1.2, "PBEsol": 1.4}, "range_of_the_methods_in_decades": 1.4}}}, "agreement_of_the_methods": "Each of the defect's volumes and slopes has 3 methods. Of the 6 that aren't close to zero, they differ on the sign of 1 (the volume of the lowest form at the conduction band), and their range is a median 57% of the largest size.", "series_in_r²SCAN": {"hydrostatic_pressure": {"volume_change_%": [-1.5, 0.0, 1.5], "pressure_GPa": [2.44, 0.0, -2.84], "lowest_form": {"mean_distance_from_N_to_its_4_nearest_Zr_Å": [2.181, 2.194, 2.209], "mean_distance_from_an_empty_site_of_O_to_its_neighbours_Å": [2.279, 2.288, 2.303]}, "saddle": {"mean_distance_from_N_to_its_3_nearest_Zr_Å": [2.029, 2.029, 2.032], "mean_distance_from_an_empty_site_of_O_to_its_neighbours_less_any_that_has_left_its_site_Å": [2.201, 2.208, 2.221]}, "barrier_eV": [2.047, 2.109, 2.147]}, "biaxial_strain_on_(0 0 1)": {"strain_%": [-2.0, -1.0, 0.0, 1.0, 2.0], "stress_GPa": [-7.99, -4.03, 0.0, 3.92, 7.67], "volume_change_per_unit_strain": 0.99, "lowest_form": {"mean_distance_from_N_to_its_4_nearest_Zr_Å": [2.182, 2.187, 2.194, 2.202, 2.21], "mean_distance_from_an_empty_site_of_O_to_its_neighbours_Å": [2.258, 2.272, 2.288, 2.305, 2.321]}, "saddle": {"mean_distance_from_N_to_its_3_nearest_Zr_Å": [2.015, 2.022, 2.029, 2.037, 2.044], "mean_distance_from_an_empty_site_of_O_to_its_neighbours_less_any_that_has_left_its_site_Å": [2.176, 2.192, 2.208, 2.226, 2.241]}, "barrier_eV": [2.174, 2.142, 2.109, 2.06, 1.996]}, "uniaxial_stress_along_[1 0 0]": {"strain_%": [-1.0, 0.0, 1.0], "stress_GPa": [-2.08, 0.0, 2.22], "volume_change_per_unit_strain": 0.52, "lowest_form": {"mean_distance_from_N_to_its_4_nearest_Zr_Å": [2.191, 2.194, 2.197], "mean_distance_from_an_empty_site_of_O_to_its_neighbours_Å": [2.286, 2.288, 2.293]}, "saddle": {"mean_distance_from_N_to_its_3_nearest_Zr_Å": [2.03, 2.029, 2.03], "mean_distance_from_an_empty_site_of_O_to_its_neighbours_less_any_that_has_left_its_site_Å": [2.208, 2.208, 2.211]}, "barrier_eV": [2.099, 2.109, 2.11]}}, "run_times": ["r²SCAN relaxation and search for lower states of the perfect supercell, in the DFT code (144 atoms): 147 s on 8 vCPUs (AMD EPYC).", "r²SCAN relaxation and search for lower states, in the DFT code (143 atoms): 152 s on 8 vCPUs (AMD EPYC).", "r²SCAN relaxations and searches for lower states under strain of the perfect supercell, in the DFT code, 3 runs (144 atoms): 333 to 593 s each on 8 vCPUs (AMD EPYC).", "r²SCAN relaxations and searches for lower states under strain, in the DFT code (143 atoms): 1,073 s on 8 vCPUs (AMD EPYC).", "r²SCAN saddle search and search for lower states, in the DFT code (143 atoms): 501 s on 8 vCPUs (AMD EPYC).", "r²SCAN saddle searches and searches for lower states under strain, in the DFT code (143 atoms): 1,523 s on 8 vCPUs (AMD EPYC).", "HSE06 relaxation and search for lower states of the perfect supercell, in the DFT code (144 atoms): 37 s on one H200.", "HSE06 relaxation and search for lower states, in the DFT code (143 atoms): 32 s on one H200.", "HSE06 saddle search and search for lower states, in the DFT code (143 atoms): 40 s on one H200.", "PBEsol relaxation and search for lower states of the perfect supercell, in the DFT code (144 atoms): 89 s on 8 vCPUs (AMD EPYC).", "PBEsol relaxation and search for lower states, in the DFT code (143 atoms): 77 s on 8 vCPUs (AMD EPYC).", "PBEsol saddle search and search for lower states, in the DFT code (143 atoms): 105 s on 8 vCPUs (AMD EPYC)."]}